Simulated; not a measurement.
{"material": "amorphous Be₀.₇Ta₀.₃O₁.₄₅ on 4H-SiC", "family": "amorphous insulators on GaN and silicon carbide", "design": {"channel": "4H-SiC", "host": "Be", "guest": "Ta", "share": 0.3, "nitrogen": 0}, "what": "one cell of amorphous Be₀.₇Ta₀.₃O₁.₄₅", "formula": "Be37Ta16O77", "method": "Quenched from the melt with the learned potential PET-MAD, which also gave the vibrations, and relaxed with its cell in r²SCAN (our DFT code). The gap with vibrations is from one snapshot, so its difference from the gap at rest is noisy. A gap is at Γ. It passes over one filled level for every 20 anions, and up to as many empty ones that are spread over fewer than ten atoms. The optical permittivity is from r²SCAN in VASP.", "check_against_measurements": {"summary": "Barriers for holes were compared with 18 photoemission values from three groups, mostly of simple oxides on GaN. A change of insulator within one group's values was 0.63 eV off, against 1.03 eV for predicting no change, but among the metal oxides alone it was hardly better than predicting no change. Barriers for electrons failed the same check (1.6 eV off, no better than no change), and oxynitrides, the interface's own dipole and the other properties are unchecked.", "properties": {"barrier for holes": {"bar": "missed, with an error in a change of 0.63 eV, where 0.5 was allowed and predicting no change gives 1.03", "least_change_taken_as_resolved": "0.65 eV"}}, "failed": {"barrier for electrons": "an error in a change of 1.63 eV, against a bar of 0.50 and 1.60 for predicting no change"}}, "known_limit": "Against 12 measured cases on GaN and SiC, ten of this method's conduction edges were within about 0.8 eV, as often high as low. MgO's was about 3 eV too low, and that of an oxide of Al and Ti 1.5 eV too high. So a change in the barrier for electrons between insulators was no better than predicting none.", "caveats": ["By our own rule, a cell is partly crystallised if its cations' strongest Bragg peak is over half a perfect crystal's. Glassy ones have 0.15 to 0.4 of it, and some lie between.", "The hybrid's gaps of these glasses can miss those of real films by about 2 eV either way. Silica's is 9.9 eV against a measured 8.9 (Afanas'ev and Stesmans, 2000), and MgO's barriers on GaN are 2.3 eV for holes and 0.1 for electrons, against a measured 1.2 and 2.8 (Supardan and colleagues, 2019)."], "quench_ps": 15.0, "partly_crystallised": false, "density_g_cm3": 4.839, "optical_permittivity_zz": 3.133, "gap_ev": {"r2scan": 4.536, "hse06": 5.663, "dielectric_dependent_pbe0": 7.101, "dielectric_dependent_pbe0_with_vibrations": 6.652}, "cations": {"Be": {"anions_around": 3.486, "median_bond_angstrom": 1.585}, "Ta": {"anions_around": 5.438, "median_bond_angstrom": 1.965}}, "largest_force_left_ev_angstrom": 0.033, "structure_from_learned_potential": {"lattice_angstrom": [[11.524, 0.0, 0.0], [0.0, 11.524, 0.0], [0.0, 0.0, 11.524]], "sites_fractional": [["O", 0.8109, 0.8976, 0.4771], ["O", 0.966, 0.4193, 0.2057], ["Be", 0.7259, 0.7218, 0.7397], ["O", 0.9252, 0.1781, 0.6134], ["O", 0.0405, 0.2706, 0.4477], ["Be", 0.1502, 0.8543, 0.4518], ["O", 0.6898, 0.0131, 0.6724], ["O", 0.808, 0.2923, 0.4724], ["O", 0.2672, 0.1527, 0.0509], ["Be", 0.24, 0.6435, 0.4607], ["O", 0.5019, 0.8805, 0.4778], ["Be", 0.0469, 0.0694, 0.1623], ["O", 0.0066, 0.9395, 0.7045], ["Be", 0.5864, 0.2859, 0.6659], ["O", 0.4058, 0.7136, 0.2433], ["Be", 0.1044, 0.6659, 0.6051], ["O", 0.8212, 0.1726, 0.0169], ["Be", 0.9657, 0.3565, 0.7269], ["Be", 0.9321, 0.487, 0.3177], ["O", 0.3158, 0.4914, 0.794], ["Be", 0.7201, 0.0907, 0.9694], ["Be", 0.2762, 0.0079, 0.1124], ["Be", 0.672, 0.7735, 0.2299], ["Be", 0.4648, 0.4323, 0.0689], ["O", 0.0865, 0.3651, 0.6688], ["O", 0.6142, 0.135, 0.2346], ["Be", 0.0804, 0.7304, 0.0742], ["O", 0.3806, 0.769, 0.7179], ["O", 0.9664, 0.2874, 0.8438], ["Ta", 0.9865, 0.7151, 0.8054], ["Be", 0.2634, 0.6867, 0.2294], ["O", 0.8664, 0.0997, 0.3953], ["O", 0.4664, 0.4975, 0.3267], ["O", 0.9857, 0.606, 0.6657], ["O", 0.6355, 0.1258, 0.8703], ["O", 0.4092, 0.742, 0.9683], ["O", 0.0506, 0.2014, 0.1315], ["O", 0.41, 0.3327, 0.9873], ["Be", 0.2738, 0.4806, 0.6688], ["Be", 0.1826, 0.274, 0.7067], ["Ta", 0.2266, 0.0875, 0.8726], ["Ta", 0.5629, 0.6774, 0.9771], ["O", 0.0408, 0.884, 0.343], ["Ta", 0.6679, 0.937, 0.5404], ["O", 0.4828, 0.9522, 0.8491], ["Be", 0.7063, 0.5731, 0.3663], ["Be", 0.3912, 0.2005, 0.0159], ["O", 0.1692, 0.9413, 0.555], ["O", 0.8682, 0.4051, 0.6576], ["O", 0.7857, 0.4467, 0.0789], ["O", 0.919, 0.0358, 0.1888], ["O", 0.7489, 0.6001, 0.6839], ["O", 0.3888, 0.9698, 0.1967], ["O", 0.5211, 0.5846, 0.6154], ["Be", 0.865, 0.5398, 0.662], ["Ta", 0.3799, 0.346, 0.8245], ["O", 0.6321, 0.7891, 0.6251], ["O", 0.5648, 0.5133, 0.9932], ["O", 0.9331, 0.5688, 0.8878], ["O", 0.4086, 0.2973, 0.3236], ["Ta", 0.938, 0.5091, 0.0369], ["O", 0.3008, 0.3322, 0.6473], ["Ta", 0.985, 0.0887, 0.7378], ["O", 0.6468, 0.7318, 0.0973], ["Be", 0.0819, 0.3185, 0.9094], ["Be", 0.8109, 0.2873, 0.6148], ["Ta", 0.3113, 0.4439, 0.2687], ["O", 0.4815, 0.1045, 0.0294], ["Ta", 0.0955, 0.4081, 0.504], ["Ta", 0.8897, 0.9363, 0.3274], ["O", 0.2437, 0.3827, 0.4324], ["Be", 0.8763, 0.2019, 0.9036], ["O", 0.1985, 0.3353, 0.1975], ["O", 0.7063, 0.2388, 0.68], ["O", 0.5222, 0.3544, 0.761], ["O", 0.0619, 0.3986, 0.0157], ["O", 0.9876, 0.6355, 0.1146], ["O", 0.1376, 0.7259, 0.4869], ["O", 0.2397, 0.9497, 0.773], ["O", 0.7984, 0.8293, 0.2549], ["Ta", 0.4151, 0.8542, 0.3304], ["O", 0.5635, 0.3843, 0.1549], ["Be", 0.5114, 0.0857, 0.8897], ["Be", 0.5023, 0.6218, 0.2958], ["Be", 0.2114, 0.0623, 0.5763], ["Be", 0.737, 0.4041, 0.4262], ["O", 0.6279, 0.6655, 0.3128], ["O", 0.5741, 0.8824, 0.2553], ["O", 0.3009, 0.1281, 0.5012], ["O", 0.3577, 0.4984, 0.1263], ["O", 0.6346, 0.3291, 0.3661], ["Be", 0.1527, 0.879, 0.2456], ["Be", 0.1362, 0.8868, 0.6762], ["O", 0.6338, 0.716, 0.8447], ["Be", 0.655, 0.56, 0.6015], ["O", 0.2376, 0.5838, 0.3194], ["O", 0.1552, 0.9962, 0.174], ["Be", 0.8732, 0.161, 0.1399], ["O", 0.1992, 0.2772, 0.8513], ["O", 0.2807, 0.9584, 0.9773], ["O", 0.5085, 0.265, 0.5579], ["Be", 0.6507, 0.442, 0.0756], ["Ta", 0.5593, 0.0154, 0.148], ["O", 0.695, 0.516, 0.4852], ["Be", 0.8246, 0.3845, 0.2052], ["O", 0.7963, 0.4792, 0.3104], ["O", 0.3717, 0.7086, 0.4639], ["Ta", 0.7193, 0.1878, 0.3577], ["O", 0.8426, 0.1026, 0.8156], ["O", 0.6401, 0.0713, 0.4456], ["Ta", 0.3616, 0.8582, 0.8592], ["O", 0.8459, 0.7811, 0.7806], ["Be", 0.186, 0.2176, 0.1339], ["O", 0.6791, 0.9874, 0.0493], ["Ta", 0.4746, 0.7329, 0.5917], ["O", 0.0585, 0.7622, 0.9459], ["Be", 0.5328, 0.3744, 0.2878], ["O", 0.1246, 0.7552, 0.7126], ["O", 0.2078, 0.5496, 0.5756], ["Be", 0.9259, 0.2013, 0.4751], ["Be", 0.7091, 0.1234, 0.7556], ["O", 0.0025, 0.5098, 0.4251], ["O", 0.8142, 0.2494, 0.2275], ["O", 0.1737, 0.7627, 0.1673], ["Ta", 0.3685, 0.2693, 0.487], ["O", 0.0667, 0.0872, 0.8948], ["O", 0.1606, 0.1369, 0.6898], ["O", 0.3833, 0.1614, 0.8425], ["O", 0.255, 0.8742, 0.3492], ["Be", 0.0632, 0.3407, 0.1538]]}, "structure_after_r2scan": {"lattice_angstrom": [[11.446, -0.056, -0.097], [-0.056, 11.585, 0.129], [-0.097, 0.129, 11.546]], "sites_fractional": [["O", 0.8139, 0.9012, 0.48], ["O", 0.9663, 0.4166, 0.205], ["Be", 0.7264, 0.7156, 0.7396], ["O", 0.9239, 0.1771, 0.6138], ["O", 0.0437, 0.2719, 0.453], ["Be", 0.15, 0.8564, 0.4514], ["O", 0.6926, 0.0123, 0.6737], ["O", 0.8106, 0.2917, 0.4706], ["O", 0.2687, 0.1519, 0.0549], ["Be", 0.2391, 0.6443, 0.4604], ["O", 0.5031, 0.8801, 0.478], ["Be", 0.0429, 0.0683, 0.1577], ["O", 0.0046, 0.937, 0.7061], ["Be", 0.5891, 0.2894, 0.6706], ["O", 0.4034, 0.7136, 0.2436], ["Be", 0.1056, 0.6674, 0.6049], ["O", 0.8184, 0.175, 0.0152], ["Be", 0.9675, 0.3597, 0.7296], ["Be", 0.9328, 0.4846, 0.315], ["O", 0.3196, 0.4902, 0.794], ["Be", 0.7178, 0.0918, 0.9686], ["Be", 0.2743, 0.0069, 0.1106], ["Be", 0.6707, 0.7739, 0.23], ["Be", 0.4605, 0.4334, 0.0708], ["O", 0.0885, 0.3675, 0.6728], ["O", 0.6158, 0.1298, 0.2337], ["Be", 0.0802, 0.7299, 0.0717], ["O", 0.3842, 0.7725, 0.7175], ["O", 0.9657, 0.2907, 0.8466], ["Ta", 0.989, 0.7141, 0.8022], ["Be", 0.2613, 0.6851, 0.229], ["O", 0.868, 0.1017, 0.3952], ["O", 0.466, 0.4969, 0.3268], ["O", 0.9863, 0.6074, 0.663], ["O", 0.6345, 0.125, 0.8666], ["O", 0.4083, 0.7409, 0.9665], ["O", 0.0507, 0.2004, 0.1291], ["O", 0.4096, 0.331, 0.9907], ["Be", 0.2751, 0.4781, 0.6695], ["Be", 0.1828, 0.2747, 0.7099], ["Ta", 0.2288, 0.0882, 0.8729], ["Ta", 0.5623, 0.6779, 0.976], ["O", 0.0406, 0.885, 0.3425], ["Ta", 0.6706, 0.9376, 0.5426], ["O", 0.4813, 0.9535, 0.852], ["Be", 0.7079, 0.5708, 0.3641], ["Be", 0.393, 0.2024, 0.0285], ["O", 0.1664, 0.9441, 0.5538], ["O", 0.8715, 0.4052, 0.6532], ["O", 0.7836, 0.4481, 0.0767], ["O", 0.9143, 0.0386, 0.1893], ["O", 0.7488, 0.5965, 0.6821], ["O", 0.3879, 0.9684, 0.1944], ["O", 0.5214, 0.5854, 0.6118], ["Be", 0.8657, 0.539, 0.6588], ["Ta", 0.3837, 0.3456, 0.8264], ["O", 0.6348, 0.7873, 0.6247], ["O", 0.5596, 0.5149, 0.9952], ["O", 0.9363, 0.5668, 0.8847], ["O", 0.4057, 0.2979, 0.3265], ["Ta", 0.9392, 0.5064, 0.0342], ["O", 0.3014, 0.333, 0.6503], ["Ta", 0.9846, 0.0855, 0.738], ["O", 0.6441, 0.7342, 0.0974], ["Be", 0.0837, 0.3195, 0.9114], ["Be", 0.8135, 0.2864, 0.6129], ["Ta", 0.3091, 0.4438, 0.2698], ["O", 0.4829, 0.1073, 0.0275], ["Ta", 0.0959, 0.4106, 0.5071], ["Ta", 0.8895, 0.9383, 0.3292], ["O", 0.2448, 0.3853, 0.4359], ["Be", 0.8765, 0.2028, 0.9028], ["O", 0.1987, 0.3305, 0.2011], ["O", 0.7086, 0.2391, 0.6795], ["O", 0.5278, 0.3552, 0.7666], ["O", 0.0655, 0.3989, 0.0163], ["O", 0.9889, 0.6321, 0.11], ["O", 0.1382, 0.7271, 0.4859], ["O", 0.2384, 0.9522, 0.7718], ["O", 0.7967, 0.832, 0.2581], ["Ta", 0.4139, 0.8519, 0.3307], ["O", 0.5608, 0.385, 0.1576], ["Be", 0.5088, 0.0877, 0.8878], ["Be", 0.501, 0.6217, 0.2961], ["Be", 0.2107, 0.0634, 0.5799], ["Be", 0.7376, 0.4021, 0.4243], ["O", 0.6284, 0.6639, 0.3119], ["O", 0.5731, 0.8795, 0.2556], ["O", 0.3044, 0.1287, 0.5097], ["O", 0.3524, 0.4974, 0.1257], ["O", 0.6339, 0.3269, 0.3664], ["Be", 0.1508, 0.8786, 0.2439], ["Be", 0.1356, 0.8884, 0.6754], ["O", 0.6351, 0.7112, 0.8435], ["Be", 0.6547, 0.5576, 0.5975], ["O", 0.2358, 0.5828, 0.3194], ["O", 0.1512, 0.9941, 0.1686], ["Be", 0.867, 0.1626, 0.1398], ["O", 0.1995, 0.2768, 0.8532], ["O", 0.2816, 0.9586, 0.9767], ["O", 0.5096, 0.2746, 0.5618], ["Be", 0.6474, 0.4431, 0.0766], ["Ta", 0.5591, 0.0126, 0.1464], ["O", 0.6971, 0.5125, 0.4835], ["Be", 0.8231, 0.385, 0.2026], ["O", 0.796, 0.4777, 0.3076], ["O", 0.371, 0.7114, 0.4616], ["Ta", 0.7191, 0.1877, 0.3569], ["O", 0.8442, 0.1025, 0.8176], ["O", 0.6394, 0.0724, 0.4474], ["Ta", 0.3593, 0.8586, 0.8575], ["O", 0.8464, 0.7768, 0.7793], ["Be", 0.1864, 0.2152, 0.1361], ["O", 0.6783, 0.9871, 0.0487], ["Ta", 0.4751, 0.734, 0.592], ["O", 0.0631, 0.7602, 0.9421], ["Be", 0.5306, 0.374, 0.2898], ["O", 0.1281, 0.7565, 0.7098], ["O", 0.2092, 0.55, 0.576], ["Be", 0.9271, 0.2022, 0.476], ["Be", 0.7104, 0.1223, 0.7548], ["O", 0.0026, 0.5095, 0.4232], ["O", 0.8113, 0.2509, 0.2247], ["O", 0.1709, 0.7629, 0.168], ["Ta", 0.3682, 0.2713, 0.4909], ["O", 0.0679, 0.0863, 0.894], ["O", 0.1586, 0.1384, 0.6908], ["O", 0.3829, 0.1623, 0.8351], ["O", 0.2537, 0.8762, 0.3479], ["Be", 0.0637, 0.3386, 0.153]]}, "run_times": ["r²SCAN and HSE06 on the channel's crystal in our DFT code (8 atoms): 8 s on 16 vCPUs (Intel Xeon).", "melt, quench and vibrations of the glass with PET-MAD, 6 runs (130 atoms): 1,464 to 1,588 s each on 4 vCPUs (Intel Xeon).", "r²SCAN relaxation of the glass in our DFT code, 6 runs (130 atoms): 190 to 604 s each on 16 vCPUs (AMD EPYC, Intel Xeon).", "levels of the glass in our DFT code, once with HSE06 and twice with dielectric-dependent PBE0, 6 runs (130 atoms): 199 to 455 s each on 16 vCPUs (AMD EPYC, Intel Xeon).", "melt and quench of the insulator on the channel with PET-MAD, 10 runs (295 atoms): 1,295 to 3,525 s each on 16 vCPUs (AMD EPYC, Intel Xeon).", "r²SCAN relaxation of the stack in our DFT code, 10 runs (391 atoms): 182 to 538 s each on 16 vCPUs (AMD EPYC, Intel Xeon)."]}